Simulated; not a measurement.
{"material": "MoSe₂ on MoS₂", "family": "stacked monolayers of transition-metal dichalcogenides", "design": {"first": "MoS2", "second": "MoSe2"}, "what": "The band offsets of one monolayer on another. The barrier for an electron is the second sheet's conduction edge less the first's, and for a hole the first's valence edge less the second's. Where a sheet's two faces are of different elements, the one named last faces the other sheet. A polar sheet's free structure may be given either way up. No sheet's stability was tested. Structures are Cartesian, in Å.", "method": "Each free sheet is relaxed in r²SCAN+rVV10 within its structure type, after a rough relaxation in PBEsol. Its band edges against the vacuum are HSE06's, with r²SCAN's shift by spin–orbit coupling. A slightly strained common cell, relaxed in r²SCAN+rVV10, adds the dipole that joining makes. It stands for a twisted or incommensurate stack, on which the spacing and binding depend. The sheets' mixing of states and screening of each other are left out, as are excitons, and an alloy is one ordered cell. All is in VASP, without spin polarisation.", "check_against_measurements": {"summary": "Five measured barriers for electrons, all between dichalcogenides of Mo, W or Pt, were missed by 0.07 eV on average, and the difference between two that share a sheet by 0.13 eV, against 0.29 for predicting no change. Three are differences of excitons' energies that neglect their binding, so are probably too small (Baranowski 2017, Catanzaro 2023, Zhao 2024), one is converted from a valence offset (Li 2021, with Goryca 2019's gaps), and the only one from tunnelling spectra was missed by 0.26 eV (Zhang 2025). No polar sheet, no sheet of Zr, Hf or Pd, and no gap or binding energy was checked.", "properties": {"barrier for electrons": {"bar": "missed, with only five measured junctions and four independent changes, where it asks for six of each (their error in a change was 0.13 eV, against 0.29 for predicting none)", "least_change_taken_as_resolved": "0.3 eV"}}, "failed": {"barrier for holes": "an error in a change of 1.12 eV, against a bar of 0.35 and 1.07 for predicting no change, mostly through three doubtful measurements among nine"}}, "first": {"name": "MoS2", "formula": "MoS2", "structure_type": "trigonal prisms, like MoS₂", "edges_against_the_facing_vacuum_eV": {"r2SCAN": {"valence": -6.111, "conduction": -4.344}, "HSE06": {"valence": -6.361, "conduction": -4.207}, "HSE06_with_spin_orbit_shift": {"valence": -6.286, "conduction": -4.212}}, "edges_in_this_cell's_zone": ["K", "K"], "gap_eV": 2.074, "least_direct_gap_eV": 2.074, "vacuum_rise_from_far_to_facing_side_eV": 0.0, "before_relaxing": {"symbols": ["S", "Mo", "S"], "cell": [[3.1571, 0.0, 0.0], [-1.57855, 2.734129, 0.0], [0.0, 0.0, 17.153204]], "positions": [[-0.0, 1.822753, 7.0], [0.0, 0.0, 8.576602], [-0.0, 1.822753, 10.153204]]}, "relaxed": {"symbols": ["S", "Mo", "S"], "cell": [[3.174149, 0.0, 0.0], [-1.587075, 2.748894, 0.0], [0.0, 0.0, 17.111484]], "positions": [[-0.0, 1.832596, 7.0], [-0.0, 0.0, 8.555742], [-0.0, 1.832596, 10.111484]]}}, "second": {"name": "MoSe2", "formula": "MoSe2", "structure_type": "trigonal prisms, like MoS₂", "edges_against_the_facing_vacuum_eV": {"r2SCAN": {"valence": -5.551, "conduction": -3.987}, "HSE06": {"valence": -5.744, "conduction": -3.84}, "HSE06_with_spin_orbit_shift": {"valence": -5.643, "conduction": -3.849}}, "edges_in_this_cell's_zone": ["K", "K"], "gap_eV": 1.795, "least_direct_gap_eV": 1.795, "vacuum_rise_from_far_to_facing_side_eV": 0.0, "before_relaxing": {"symbols": ["Se", "Mo", "Se"], "cell": [[3.3536, 0.0, 0.0], [-1.6768, 2.904303, 0.0], [0.0, 0.0, 17.349461]], "positions": [[-0.0, 1.936202, 7.0], [0.0, 0.0, 8.674731], [-0.0, 1.936202, 10.349461]]}, "relaxed": {"symbols": ["Se", "Mo", "Se"], "cell": [[3.307754, 0.0, 0.0], [-1.653877, 2.864599, 0.0], [0.0, 0.0, 17.318361]], "positions": [[-0.0, 1.909733, 7.0], [-0.0, 0.0, 8.65918], [-0.0, 1.909733, 10.318361]]}}, "alignment": "type II, with electrons in MoS₂ and holes in MoSe₂, 1.46 eV apart", "barriers_from_first_into_second_eV": {"electron": 0.336, "hole": -0.615}, "stack": {"principal_strains": [[0.0006, 0.0006], [-0.0006, -0.0006]], "spacing_A": 3.484, "rigid_binding_meV_per_A2": 17.46, "rise_of_second_sheet_by_the_dipole_eV": -0.027, "before_relaxing": {"symbols": ["S", "Mo", "S", "S", "Mo", "S", "S", "Mo", "S", "S", "Mo", "S", "S", "Mo", "S", "S", "Mo", "S", "S", "Mo", "S", "S", "Mo", "S", "S", "Mo", "S", "S", "Mo", "S", "S", "Mo", "S", "S", "Mo", "S", "S", "Mo", "S", "Se", "Mo", "Se", "Se", "Mo", "Se", "Se", "Mo", "Se", "Se", "Mo", "Se", "Se", "Mo", "Se", "Se", "Mo", "Se", "Se", "Mo", "Se", "Se", "Mo", "Se", "Se", "Mo", "Se", "Se", "Mo", "Se", "Se", "Mo", "Se", "Se", "Mo", "Se"], "cell": [[11.451479, 0.0, 0.0], [-5.72574, 9.917271, 0.0], [0.0, 0.0, 23.768845]], "positions": [[-1.321325, 7.882959, 7.0], [-2.64265, 9.154404, 8.555742], [-1.321325, 7.882959, 10.111484], [1.761765, 7.120092, 7.0], [0.440441, 8.391537, 8.555742], [1.761765, 7.120092, 10.111484], [4.844856, 6.357225, 7.0], [3.523532, 7.62867, 8.555742], [4.844856, 6.357225, 10.111484], [7.927947, 5.594358, 7.0], [6.606622, 6.865803, 8.555742], [7.927947, 5.594358, 10.111484], [-0.440442, 4.831491, 7.0], [-1.761766, 6.102936, 8.555742], [-0.440442, 4.831491, 10.111484], [2.642649, 4.068624, 7.0], [1.321324, 5.340069, 8.555742], [2.642649, 4.068624, 10.111484], [5.725739, 3.305757, 7.0], [4.404415, 4.577202, 8.555742], [5.725739, 3.305757, 10.111484], [8.80883, 2.54289, 7.0], [7.487506, 3.814335, 8.555742], [8.80883, 2.54289, 10.111484], [0.440441, 1.780023, 7.0], [-0.880883, 3.051468, 8.555742], [0.440441, 1.780023, 10.111484], [3.523532, 1.017156, 7.0], [2.202207, 2.288601, 8.555742], [3.523532, 1.017156, 10.111484], [6.606623, 0.254289, 7.0], [5.285298, 1.525734, 8.555742], [6.606623, 0.254289, 10.111484], [3.963973, 9.408693, 7.0], [8.368389, 0.762867, 8.555742], [3.963973, 9.408693, 10.111484], [-4.404416, 8.645826, 7.0], [0.0, 0.0, 8.555742], [-4.404416, 8.645826, 10.111484], [7.944319, 0.17, 16.768845], [8.898609, 1.822879, 15.109665], [7.944319, 0.17, 13.450484], [5.081449, 5.128635, 16.768845], [6.035739, 6.781514, 15.109665], [5.081449, 5.128635, 13.450484], [5.08145, 1.822878, 16.768845], [6.03574, 3.475757, 15.109665], [5.08145, 1.822878, 13.450484], [-0.644291, 8.434392, 16.768845], [6.03574, 0.17, 15.109665], [-0.644291, 8.434392, 13.450484], [2.218579, 6.781514, 16.768845], [3.172869, 8.434393, 15.109665], [2.218579, 6.781514, 13.450484], [2.21858, 3.475757, 16.768845], [3.17287, 5.128636, 15.109665], [2.21858, 3.475757, 13.450484], [2.21858, 0.17, 16.768845], [3.17287, 1.822879, 15.109665], [2.21858, 0.17, 13.450484], [-0.64429, 5.128635, 16.768845], [0.31, 6.781514, 15.109665], [-0.64429, 5.128635, 13.450484], [-0.64429, 1.822878, 16.768845], [0.31, 3.475757, 15.109665], [-0.64429, 1.822878, 13.450484], [5.081449, 8.434392, 16.768845], [0.31, 0.17, 15.109665], [5.081449, 8.434392, 13.450484], [-3.50716, 6.781514, 16.768845], [-2.55287, 8.434393, 15.109665], [-3.50716, 6.781514, 13.450484], [7.944319, 3.475757, 16.768845], [-2.55287, 5.128636, 15.109665], [7.944319, 3.475757, 13.450484]]}, "relaxed": {"symbols": ["S", "Mo", "S", "S", "Mo", "S", "S", "Mo", "S", "S", "Mo", "S", "S", "Mo", "S", "S", "Mo", "S", "S", "Mo", "S", "S", "Mo", "S", "S", "Mo", "S", "S", "Mo", "S", "S", "Mo", "S", "S", "Mo", "S", "S", "Mo", "S", "Se", "Mo", "Se", "Se", "Mo", "Se", "Se", "Mo", "Se", "Se", "Mo", "Se", "Se", "Mo", "Se", "Se", "Mo", "Se", "Se", "Mo", "Se", "Se", "Mo", "Se", "Se", "Mo", "Se", "Se", "Mo", "Se", "Se", "Mo", "Se", "Se", "Mo", "Se"], "cell": [[11.451479, 0.0, 0.0], [-5.72574, 9.917271, 0.0], [0.0, 0.0, 23.917265]], "positions": [[-1.321199, 7.882327, 7.000322], [-2.643068, 9.154574, 8.556889], [-1.323041, 7.881042, 10.110559], [1.761232, 7.120526, 7.000118], [0.439378, 8.391865, 8.55566], [1.759074, 7.12196, 10.108298], [4.84549, 6.357349, 7.000964], [3.523501, 7.629261, 8.556328], [4.844334, 6.358751, 10.112728], [7.928347, 5.594175, 7.000999], [6.607068, 6.866084, 8.557164], [7.928155, 5.591645, 10.112443], [-0.43962, 4.831923, 7.0], [-1.761832, 6.102344, 8.555558], [-0.438905, 4.829778, 10.10684], [2.642963, 4.069078, 7.000701], [1.321724, 5.340553, 8.554704], [2.644826, 4.071078, 10.109199], [5.725915, 3.305882, 7.00212], [4.405349, 4.578088, 8.556408], [5.726707, 3.306161, 10.115006], [8.808804, 2.54252, 7.000992], [7.48813, 3.813787, 8.556767], [8.809872, 2.541369, 10.113269], [0.439846, 1.77961, 7.000467], [-0.880275, 3.05061, 8.555638], [0.443162, 1.779974, 10.112178], [3.523378, 1.017595, 7.001063], [2.202691, 2.288971, 8.556227], [3.524756, 1.017945, 10.11395], [6.606333, 0.254266, 7.001092], [5.285162, 1.526097, 8.556924], [6.604878, 0.254691, 10.113736], [3.964859, 9.4082, 7.000638], [8.368289, 0.762327, 8.556718], [3.963187, 9.409818, 10.114166], [-4.404264, 8.646723, 7.00069], [0.000221, -0.000177, 8.557342], [-4.404454, 8.645643, 10.114665], [7.944455, 0.169838, 16.916959], [8.898245, 1.823384, 15.256774], [7.944685, 0.170523, 13.594193], [5.081393, 5.128583, 16.91696], [6.035592, 6.781458, 15.256027], [5.081297, 5.125947, 13.594628], [5.081424, 1.822691, 16.916939], [6.035437, 3.475486, 15.256903], [5.081593, 1.822332, 13.593151], [-0.644263, 8.434169, 16.917077], [6.036532, 0.170411, 15.257012], [-0.642152, 8.436775, 13.596996], [2.218612, 6.781377, 16.917188], [3.173654, 8.434632, 15.25661], [2.220225, 6.779724, 13.599151], [2.218534, 3.475594, 16.917133], [3.173122, 5.127736, 15.257312], [2.216697, 3.473195, 13.597982], [2.218559, 0.16978, 16.916879], [3.172985, 1.822034, 15.256734], [2.217919, 0.170348, 13.593986], [-0.64425, 5.128535, 16.917265], [0.310456, 6.78197, 15.257705], [-0.646181, 5.130303, 13.600406], [-0.644167, 1.822802, 16.916995], [0.309404, 3.475446, 15.257379], [-0.647931, 1.82318, 13.595642], [5.081505, 8.434286, 16.916867], [0.309902, 0.169896, 15.255798], [5.081428, 8.433358, 13.593983], [-3.507185, 6.781437, 16.916949], [-2.552693, 8.434789, 15.256316], [-3.507406, 6.783243, 13.59517], [7.944371, 3.475707, 16.916978], [-2.553761, 5.129279, 15.257156], [7.941858, 3.476797, 13.594265]]}}, "run_times": ["r²SCAN+rVV10 relaxation of a free sheet in VASP, on 10×10 k-points, 2 runs (3 atoms): 214 to 293 s each on 16 vCPUs (AMD EPYC, Intel Xeon).", "r²SCAN and HSE06 bands of a free sheet in VASP, on 18×18 k-points, 2 runs (3 atoms): 207 to 258 s each on 16 vCPUs (AMD EPYC, Intel Xeon).", "r²SCAN bands of a free sheet with spin–orbit coupling in VASP, on 36×36 k-points, 2 runs (3 atoms): 238 to 449 s each on 16 vCPUs (AMD EPYC, Intel Xeon).", "r²SCAN+rVV10 search for the stack's spacing in VASP, on 2×2 k-points (75 atoms): 1,065 s on 60 vCPUs (AMD EPYC).", "r²SCAN+rVV10 relaxation of the stack in VASP, on 2×2 k-points (75 atoms): 779 s on 60 vCPUs (AMD EPYC).", "r²SCAN+rVV10 energy and dipole of the stack in VASP, on 2×2 k-points (75 atoms): 493 s on 60 vCPUs (AMD EPYC).", "r²SCAN+rVV10 energy and dipole of the stack's lower sheet in VASP, on 2×2 k-points (39 atoms): 282 s on 60 vCPUs (Intel Xeon).", "r²SCAN+rVV10 energy and dipole of the stack's upper sheet in VASP, on 2×2 k-points (36 atoms): 677 s on 60 vCPUs (Intel Xeon)."]}